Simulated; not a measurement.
{"formula": "MgTi2O2(PO4)2", "space_group": "P2_1/c", "property": "lattice thermal conductivity", "of": {"temperature_K": 600}, "method": {"name": "the phonons' Boltzmann equation with three-phonon, four-phonon and isotope scattering, and wave-like tunnelling between branches, on forces from r²SCAN", "program": "The DFT code, phono3py 4.13 and FourPhonon 1.3, with our own scripts for the force constants", "known_error": "In our test of r²SCAN near 300 K on 44 crystals that are bonded in three dimensions, it lay typically 13% above single crystals' measured values and 50% above polycrystals', and one in ten was off by a factor of 2."}, "notes": ["The crystal is taken as perfectly ordered, and any mixing of its elements on one kind of site, as in a solid solution, would usually lower the conductivity, and greatly if their masses differ widely.", "The conductivity is a mean over directions, for the perfect lattice as it is at 0 K, whether or not that survives to this temperature.", "The force constants were fitted to the forces in 70 randomly displaced supercells, with Born charges found by perturbation theory with r²SCAN.", "The strongest bonds set the cubic forces' share, which says little of a loosely held atom.", "The carriers' medians are weighted by the heat that each mode carries, and that of the free path needn't be the product of the other two. These medians follow whichever modes still carry the heat, so more scattering can raise them.", "Branches are counted from the lowest at each wavevector.", "The phonons' mesh has 175 wavevectors, and a listed mode's share of the heat is that of all its equivalent wavevectors together. The modes nearest Γ also stand for the longer waves that the mesh misses, so their shares, and those of the lowest frequencies, depend on the mesh. The four-phonon rates are sampled at random, so the lifetime and share of a mode that is scattered mostly that way can be far off.", "Tunnelling between branches is in the conductivity, and is left out of the shares of the heat and of the medians.", "The grains' walls are taken to scatter every phonon. The values by axis within one grain have the bulk crystal's tunnelling.", "An element's sites are numbered in the order in which the structure lists them.", "Wavevectors q are in the reciprocal axes of the conventional cell.", "The remaining notes are on the crystal's structure and ground state.", "In a wide-gap oxide of Ti, V, Nb, Ta, Mo or W, the gap in r²SCAN is typically 0 to 15% below the measured edge of absorption, by our tests."], "values": {"conductivity_W_per_m_K": 3.2, "conductivity_by_axis_W_per_m_K": {"a": 3.3, "b": 3.1, "c": 3.1}, "principal_conductivities_W_per_m_K": [3.1, 3.1, 3.5], "isotopically_pure_conductivity_W_per_m_K": 3.2, "conductivity_in_100_nm_grains_W_per_m_K": 2.8, "conductivity_by_axis_within_one_100_nm_grain_W_per_m_K": {"a": 2.9, "b": 2.7, "c": 2.8}, "frequency_below_which_heat_is_carried_in_100_nm_grains_cm-1": {"50%": 90, "90%": 445}, "percent_of_heat_by_the_lowest_three_branches_in_100_nm_grains": 59, "lattice_thermal_diffusivity_mm2_per_s": 1.0, "isochoric_heat_capacity_MJ_per_m3_K": 3.1, "heat_carriers": {"median_free_path_nm": 11, "median_speed_km_per_s": 3.7, "median_lifetime_ps": 2.6, "percent_of_heat_capacity_that_carries_half_the_heat": 0.72}, "frequency_below_which_heat_is_carried_cm-1": {"50%": 82, "90%": 387}, "percent_of_heat_by_frequency_cm-1": {"0 to 100": 62, "100 to 200": 19, "200 to 300": 7, "300 to 400": 3, "400 to 500": 2, "500 to 600": 1, "600 to 700": 0, "700 to 800": 3, "over 800": 4}, "percent_of_heat_by_branch": {"1": 23, "2": 28, "3": 14, "4": 2, "5": 1, "6": 2, "7 to 90": 30}, "modes_that_carry_the_most_heat": [{"branch": 2, "at": "q = (0, 0, 1/7)", "equivalent_wavevectors": 2, "frequency_cm-1": 37, "speed_km_per_s": 4.8, "lifetime_ps": 19, "percent_of_heat": 3.9}, {"branch": 2, "at": "q = (0, 1/5, 0)", "equivalent_wavevectors": 2, "frequency_cm-1": 43, "speed_km_per_s": 4.5, "lifetime_ps": 16, "percent_of_heat": 3.8}, {"branch": 1, "at": "q = (1/5, 0, 0)", "equivalent_wavevectors": 2, "frequency_cm-1": 41, "speed_km_per_s": 3.7, "lifetime_ps": 20, "percent_of_heat": 3.0}, {"branch": 3, "at": "q = (0, 0, 1/7)", "equivalent_wavevectors": 2, "frequency_cm-1": 54, "speed_km_per_s": 7.3, "lifetime_ps": 5.7, "percent_of_heat": 2.7}, {"branch": 3, "at": "q = (1/5, 0, −1/7)", "equivalent_wavevectors": 2, "frequency_cm-1": 74, "speed_km_per_s": 7.4, "lifetime_ps": 4.1, "percent_of_heat": 2.6}, {"branch": 2, "at": "q = (1/5, 0, 0)", "equivalent_wavevectors": 2, "frequency_cm-1": 51, "speed_km_per_s": 4.5, "lifetime_ps": 12, "percent_of_heat": 2.6}, {"branch": 2, "at": "q = (1/5, 0, −1/7)", "equivalent_wavevectors": 2, "frequency_cm-1": 45, "speed_km_per_s": 4.7, "lifetime_ps": 9.0, "percent_of_heat": 2.3}, {"branch": 1, "at": "q = (0, 1/5, 0)", "equivalent_wavevectors": 2, "frequency_cm-1": 42, "speed_km_per_s": 4.6, "lifetime_ps": 8.9, "percent_of_heat": 2.2}], "heat_capacity_weighted_anharmonic_linewidth_percent_of_frequency": 3.7, "cubic_forces_at_classical_thermal_displacements_percent_of_harmonic": 18, "four_phonon_percent_of_heat_carrying_phonons_scattering": 15, "tunnelling_percent_of_conductivity": 29}, "structure": {"cell": {"a": 7.36, "b": 7.404, "c": 7.323, "beta": 119.47}, "sites": [["Mg", "2a", 0, 0, 0], ["Ti", "4e", 0.2665, 0.2225, 0.793], ["P", "4e", 0.2444, 0.6216, 0.9947], ["O", "4e", 0.0593, 0.7481, 0.4134], ["O", "4e", 0.2139, 0.0034, 0.3136], ["O", "4e", 0.2313, 0.1607, 1.0015], ["O", "4e", 0.2592, 0.5083, 0.1768], ["O", "4e", 0.443, 0.7336, 0.0716]], "relaxed_in": "r²SCAN", "starting_structure": "a calculated one from the Materials Project"}, "ground_state": {"method": "r²SCAN", "program": "dft", "energy_above_hull_meV_per_atom": 0, "magnetic_order": "none"}, "notes_on_the_results": {"notes": ["The direction of the lowest principal value lies 16° from c.", "The conductivity would be 15% higher without four-phonon scattering, and unchanged in the relaxation-time approximation.", "Our own correction for the longest sound waves, which phono3py's mesh samples poorly, gives 12% of the conductivity.", "Tunnelling isn't calculated again for the mean values without four-phonon scattering, with one isotope of each element and in grains, but is held at 0.94 W/(m K).", "By the fitted force constants, the lowest optical mode at Γ is 109 cm⁻¹, with 91% of its kinetic energy on O (37% on O4 and 20% on O1); and the lowest mode of the waves that double the cell, at q = (1/2, 0, 0), is 78 cm⁻¹, moving the atoms mostly along c, with 47% of its kinetic energy on O (15% on O2 and 13% on O4), 28% on Ti and 15% on P.", "A separate calculation of its harmonic spectrum, by frozen waves, found no imaginary mode at its own wavevectors."]}, "run_times": {"this_property": ["Drawing of randomly displaced supercells: 4 s on 4 vCPUs (AMD EPYC).", "r²SCAN single point, 74 runs: from 10 s (90 atoms, 4 k-points) to 38 s (150 atoms, 4 k-points) on 16 vCPUs (AMD EPYC), summing to 26 min.", "r²SCAN DFPT permittivity and Born charges with their ground state (30 atoms, 36 k-points, further k-points of its own for the field's response): 22 s on 16 vCPUs (AMD EPYC).", "phono3py and FourPhonon, phonon Boltzmann transport with three-phonon scattering and randomly sampled four-phonon processes, after a fit of force constants to given forces (30 atoms, 175 three-phonon q-points): 10 min on 16 vCPUs (AMD EPYC).", "Together these used 9.6 vCPU-hours."]}}